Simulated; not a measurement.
{"formula": "MoB2", "space_group": "R-3m", "property": "thermal expansion", "method": {"name": "the quasi-harmonic approximation to first order (Grüneisen's relation), by finite displacements in r²SCAN", "program": "The DFT code for the forces and stresses, with our own scripts for the phonons and their sums", "known_error": "In our test of r²SCAN on 24 metals, mostly elements, the mean coefficient near 300 K was typically 10% from the measured one, and nine in ten were within 27%, while along an axis r²SCAN and PBEsol differed by up to 7 × 10⁻⁶/K in seven metals, and by 17 in a layered one."}, "notes": ["The phonons are frozen waves at 2 special wavevectors, in supercells of up to 24 atoms, with the crystal pulled and pushed by up to 0.8%.", "The modes and the stiffness are kept as at 0 K, so above 300 K a real crystal's coefficient usually rises further than these do.", "The full quasi-harmonic approximation, which lets the crystal soften as it swells and here, as a simplification, takes each frequency as a straight line in the strain, is no surer than the first order.", "In our test, a finer set of wavevectors typically moved the Grüneisen parameter of a group of modes by under 0.1, but by up to 0.4, and its mean frequency by up to 6%.", "The listed modes are at the volume of 0 K, and their Grüneisen parameters are for pressure from all sides. A single mode's is less sure than a group's, above all at a low frequency.", "In a metal the axes are much less sure than their mean.", "Left out are defects, melting and other changes of phase, and any anharmonicity beyond the modes' shift with strain.", "A mean coefficient is over the directions, and at one temperature unless a range is named. The bulk moduli are Reuss's bound. Those at 0 and 300 K are the static lattice's at those temperatures' volumes, so they have only the softening that comes from swelling. The modes are grouped by frequency, and their Grüneisen parameters are weighted by heat capacity. Those, the thermal pressures and any compliances are at the volume of 0 K with zero-point motion, and the mean coefficient is the thermal pressure over three times the modulus there.", "Wavevectors q are in the reciprocal axes of the conventional cell."], "structure": {"cell": {"a": 3.014, "c": 20.861}, "sites": [["Mo", "6c", 0, 0, 0.0755], ["B", "6c", 0, 0, 0.1816], ["B", "6c", 0, 0, 0.3322]], "relaxed_in": "r²SCAN", "starting_structure": "a calculated one from the Materials Project"}, "values": {"mean_linear_expansion_at_300_K_1e-6_per_K": 4.8, "expansion_by_axis_at_300_K_1e-6_per_K": {"a": 4.1, "b": 4.1, "c": 6.2}, "thermal_pressure_by_axis_at_300_K_MPa_per_K": {"a": 3.9, "b": 3.9, "c": 5.5}, "compliances_at_0_K_per_TPa": {"S11 + S12": 1.62, "S13": -0.4, "S33": 1.69}, "mean_linear_expansion_by_temperature_1e-6_per_K": {"100 K": 1.3, "200 K": 3.3, "300 K": 4.8, "400 K": 5.7, "500 K": 6.2, "700 K": 6.8, "1000 K": 7.2, "1300 K": 7.3}, "mean_linear_expansion_from_300_to_1000_K_1e-6_per_K": 6.5, "fully_quasi_harmonic_expansion_at_300_K_1e-6_per_K": 4.9, "mean_gruneisen_parameter_at_300_K": 1.47, "mean_frequency_by_third_of_the_modes_cm-1": {"lowest": 221, "middle": 515, "highest": 734}, "gruneisen_parameter_by_third_of_the_modes": {"lowest": 1.6, "middle": 1.3, "highest": 1.6}, "part_of_mean_expansion_by_third_of_the_modes_1e-6_per_K": {"lowest": 2.4, "middle": 1.3, "highest": 1.0}, "thermal_pressure_at_300_K_MPa_per_K": 4.3, "zero_point_swelling_percent_of_volume": 0.77, "volume_at_300_K_Å3_per_atom": 9.21, "density_at_300_K_g_per_cm3": 7.07, "static_bulk_modulus_GPa": 309, "bulk_modulus_at_0_K_GPa": 301, "bulk_modulus_at_300_K_GPa": 299, "heat_capacity_at_constant_pressure_at_300_K_J_per_K_mol_atoms": 16.3, "specific_heat_at_300_K_J_per_g_K": 0.416, "electrons_part_of_heat_capacity_J_per_K_mol_atoms": 0.2, "calculated_wavevectors": [{"at": "q = (1/4, 0, 1)", "percent_of_zone": 50.0, "modes_as_cm-1_and_gruneisen_parameter": [[171, 1.31], [175, 1.19], [203, 1.55], [208, 1.36], [227, 1.93], [269, 1.62], [413, 1.18], [467, 1.25], [497, 1.23], [516, 1.43], [524, 1.48], [579, 1.44], [614, 1.34], [634, 1.72], [662, 1.6], [679, 1.46], [884, 1.67], [887, 1.54]]}, {"at": "q = (1/4, 1/4, 3/2)", "percent_of_zone": 50.0, "modes_as_cm-1_and_gruneisen_parameter": [[205, 1.73], [219, 1.87], [227, 1.73], [241, 1.49], [255, 1.76], [256, 1.68], [482, 0.89], [515, 1.46], [515, 1.3], [539, 1.21], [560, 0.98], [578, 1.28], [664, 1.62], [664, 1.7], [671, 1.53], [710, 1.35], [828, 1.49], [910, 1.68]]}]}, "measured": ["The measured bulk modulus is 296 GPa, at room temperature, by x-ray diffraction under pressure (Tang et al., Chemistry of Materials, 2020).", "The measured linear thermal expansion is 5.8 × 10⁻⁶/K, in the basal plane, at 300 K, by x-ray diffraction, on a powder (Lonnberg, Journal of the Less-Common Metals, 1988).", "Measured: bulk modulus 314 GPa (powder, synchrotron XRD in diamond anvil cell to 24.1 GPa).", "Measured: bulk modulus 299 GPa (powder, synchrotron XRD in a diamond anvil cell).", "Measured: density 7.12 g/cm³ (rhomb).", "Measured: linear thermal expansion coefficient 6.8 10⁻⁶/K (powder, along c, 300 K, high-temperature X-ray diffraction).", "Measured on B2Mo (P6/mmm): volume 8.36 Å³/atom (diffraction)."], "ground_state": {"method": "r²SCAN", "program": "dft", "energy_above_hull_meV_per_atom": 0, "magnetic_order": "none"}, "notes_on_the_results": {"notes": ["The wavevectors were chosen by the learned potentials PET-OMAD and PET-MAD, which give 5.1 and 5.6 × 10⁻⁶/K for the mean coefficient at 300 K, on structures that the potentials relaxed and DFT didn't. In our tests such a set typically missed a denser one's mean coefficient by 1%, and one time in ten by 4%, and an axis by three times as much.", "No mode at these wavevectors has a negative Grüneisen parameter.", "In DFT the crystal has no imaginary mode at the wavevectors that were calculated for these numbers, near the volume that zero-point motion gives it. The electrons are smeared by 0.25 eV, which can hide an instability that comes from states near the Fermi level. The crystal is stable throughout the zone in the learned potentials PET-OMAD, PET-MAD and PET-OMat, on structures that the potentials relaxed and DFT didn't.", "A separate calculation of its harmonic spectrum, by frozen waves, found no imaginary mode at its own wavevectors."]}, "run_times": {"this_property": ["The learned potential PET-OMAD, relaxation, and quasi-harmonic phonons in supercells (6-atom unit cell): 62 s on 4 vCPUs (Intel Xeon).", "The learned potential PET-MAD, relaxation, and quasi-harmonic phonons in supercells (6-atom unit cell): 87 s on 4 vCPUs (Intel Xeon).", "The learned potential PET-OMat, relaxation, and quasi-harmonic phonons in supercells (6-atom unit cell): 60 s on 4 vCPUs (Intel Xeon).", "r²SCAN single point, 16 runs (6 atoms, 2,000 k-points): 16 to 22 s each on 4 vCPUs (Intel Xeon), summing to 5.4 min.", "r²SCAN single point, 44 runs (24 atoms, 144 k-points): 16 to 47 s each on 16 vCPUs (Intel Xeon), summing to 19 min.", "Together these used 5.5 vCPU-hours."]}}